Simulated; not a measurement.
{"formula": "SrCaSn", "space_group": "Pnma", "property": "point defect", "of": {"defect": "Li on Ca's site"}, "method": {"name": "r²SCAN supercell at one k-point, searched from several starting structures in PBEsol, corrected for its size, and set against HSE06's band edges", "program": "VASP 6.6.1, with our DFT code for the band edges and the permittivity, and pydefect 0.10.1 for the correction", "known_error": "Twenty-four acceptors' levels were 0.26 eV from measured ones on average, and mostly too deep; formation energies were 0.5 eV off for Schottky and Frenkel pairs, nearly all in halides, and a like calculation of neutral oxygen vacancies was 0.8 eV off."}, "notes": ["Charges from +1 to −1 were calculated, in a supercell of 48 atoms whose images lie 12.8 Å apart. There, at one mean-value k-point, away from Γ, VASP relaxed eight defect structures with PBEsol, and then, with r²SCAN, the best at each charge that the defect held. A relaxation stops, often at its first step in the second functional, once it is predicted to gain under 4 meV more in the first or 8 meV in the second, and that gain is counted. One that runs out of steps may have up to 50 meV left. The size correction (after Kumagai and Oba) uses a static permittivity of 22 to 23 by axis.", "Only the nearest neighbours are listed, so longer bonds may be left out."], "structure": {"cell": {"a": 8.455, "b": 5.17, "c": 9.609}, "sites": [["Sr", "4c", 0.0211, 0.25, 0.1821], ["Ca", "4c", 0.1488, 0.25, 0.5714], ["Sn", "4c", 0.2652, 0.25, 0.8916]], "relaxed_in": "r²SCAN", "starting_structure": "a measured one from the Crystallography Open Database"}, "values": {"host_band_gap_eV": 0.67, "stable_charges": [0, -1], "transition_levels": [{"charges": "0/-1", "above_valence_band_eV": 0.01, "below_conduction_band_eV": 0.66, "kind": "shallow acceptor"}], "formation_energy_with_fermi_level_at_valence_band_top_eV": {"0": 0.49, "-1": 0.5}, "formation_energy_with_fermi_level_in_mid_gap_eV": 0.16, "growth_for_these_energies": {"favours_the_defect": "most", "chemical_potentials_from_elements_at_0_K_eV": {"Li": -0.3, "Ca": -0.81}, "in_equilibrium_with": ["solid LiSr₃Sn₃ from Alexandria", "solid Li₂SrSn from the Materials Project"]}}, "ground_state": {"method": "r²SCAN", "program": "our DFT code", "energy_above_hull_meV_per_atom": 0, "magnetic_order": "none"}, "notes_on_the_results": {"notes": ["Aligned by the mean electrostatic potential, HSE06's valence-band top lies 0.08 eV below r²SCAN's, and its conduction-band bottom 0.01 eV below r²SCAN's, whose gap is 0.59 eV with the supercell's settings. These values leave out spin–orbit coupling, which narrows the ground state's gap by 0.04 eV. Unless it is said below, a deep level stays put while those edges move, so its depth changes by that edge's shift.", "The level (0/−1) is shallow: no deeper state of its hole was found by a search that began in PBEsol, and a hydrogen-like model with a calculated band mass of 0.45 free-electron masses binds it by roughly 0.012 eV.", "At a charge of −1, it has 4 Sn at 3.15 to 3.28 Å, 3 Sr at 3.65 to 3.71 Å and 2 Ca at 3.74 Å, where Ca had 4 Sn at 3.19 to 3.26 Å, 3 Sr at 3.79 to 3.89 Å and 2 Ca at 3.86 Å.", "With the Fermi level less than 0.17 eV below the conduction-band bottom its energy is below zero, so it would form until it had pushed the Fermi level back.", "The remaining notes are on the crystal's structure and ground state.", "At its size, the gap in r²SCAN is typically 20 to 40% too narrow, by our tests, and can be under half the real one."]}, "run_times": {"this_property": ["Our DFT code, r²SCAN single point, 2 runs (12 atoms): 11 s (24 k-points) and 19 s (90 k-points) on 4 vCPUs (AMD EPYC).", "Our DFT code, HSE06 single point with band energies (12 atoms, 54 k-points, bands at 4 k-points): 2.5 min on 32 vCPUs (AMD EPYC).", "Our DFT code, r²SCAN single point with band energies (12 atoms, 54 k-points, bands at 4 k-points): 13 s on 4 vCPUs (AMD EPYC).", "Our DFT code, r²SCAN DFPT Γ-point phonons, permittivity and Born charges with their ground state (12 atoms, 90 k-points, further k-points of its own for the field's response): 2.3 min on 16 vCPUs (AMD EPYC).", "pydefect, finite-size charge corrections, 7 runs: 2 to 3 s each on 4 vCPUs (AMD EPYC), summing to 20 s.", "Its runs, timed or not, include those on the perfect crystal, and any on an element, but not those behind its hull of competing phases."]}}